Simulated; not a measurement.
{"formula": "Pb3Ti2O7", "space_group": "I4/mmm", "property": "refractive index and optical absorption", "method": {"name": "r²SCAN by independent particles, moved to HSE06's gap, without excitons, local fields, phonons or spin–orbit coupling", "program": "dft", "known_error": "In our tests on 54 crystals with direct gaps over 1.2 eV, it missed the refractive index measured below the gap by 3% on average, while Abbe numbers were about a quarter too high, and absorption near the edge was often only half the measured."}, "notes": ["If p, d or f levels of Pb form a band edge, spin–orbit coupling mixes them, which can brighten a weak or forbidden transition, though not one that parity forbids, and can shrink the spread between polarisations.", "The onsets share the error of HSE06's gap. In our tests on 25 oxides of early transition metals to which it gave 2 to 4 eV, HSE06 missed the measured gap, mostly an edge of absorption, by 0.4 eV on average, and was usually too wide.", "Coordinates of k are in the reciprocal axes of the conventional cell.", "The remaining notes are on the crystal's structure and ground state.", "The gap in r²SCAN is typically 20 to 30% too narrow, by our tests."], "caution": "Some of these results are doubtful; see the notes after them.", "structure": {"cell": {"a": 3.923, "c": 20.747}, "sites": [["Pb", "2a", 0, 0, 0], ["Pb", "4e", 0, 0, 0.1857], ["Ti", "4e", 0, 0, 0.4034], ["O", "2b", 0, 0, 0.5], ["O", "4e", 0, 0, 0.3096], ["O", "8g", 0, 0.5, 0.0958]], "relaxed_in": "r²SCAN", "starting_structure": "a calculated one from the Alexandria database"}, "values": {"refractive_index_at_long_wavelengths": 2.58, "electronic_permittivity": 6.67, "refractive_index_at_589_nm": 2.72, "refractive_index_at_589_nm_by_polarisation": {"across c": 2.73, "along c": 2.7}, "birefringence_at_long_wavelengths": 0.013, "birefringence_at_589_nm": 0.031, "abbe_number": 15, "onset_of_direct_absorption_at_1_per_μm_eV": 3.5, "onset_above_band_gap_eV": 0.85, "onset_of_direct_absorption_at_10_per_μm_eV": 3.81, "direct_absorption_at_589_nm_per_μm": 0, "efficiency_of_an_ideal_solar_cell_0.5_μm_thick_by_direct_absorption_percent": 1.1}, "ground_state": {"method": "r²SCAN", "program": "dft", "energy_above_hull_meV_per_atom": 67, "magnetic_order": "none"}, "notes_on_the_results": {"notes": ["Every transition is moved up by 0.91 eV, which makes the least direct gap 3.10 eV, as in HSE06. The band gap in HSE06 is 2.65 eV, and without phonons nothing is absorbed between the two.", "The transition across r²SCAN's least direct gap, at a point near k = (0, 0, 0.28), is forbidden or nearly so: its Kane energy 2|p|²/m is under 0.01 eV. The first transition at that point whose mean Kane energy is 1 eV or more lies 1.03 eV higher.", "Direct absorption that is under 1 per μm, but can still matter in a thick piece, begins at the least direct gap of 3.10 eV.", "Some polarisation reaches 1 per μm at 3.49 eV, and at 3.68 eV all of them do, a spread of 0.19 eV. By axis, it is first reached at 3.49 eV across c and 3.68 eV along c.", "Up to 10 eV, the mean ε₂, smoothed, has peaks of 11 at 5.7 eV and 9.2 at 7.6 eV.", "Sunlight (AM1.5G) offers 4.5 mA/cm² above the band gap of 2.65 eV, of which a film 500 nm thick on a mirror, with no reflection at its front, absorbs 0.5 by direct transitions. With only the radiative loss of a perfect absorber with that gap, a film's efficiency would be 1.1%. With so indirect a gap a real film also absorbs with a phonon's help, as silicon does, and could be far more efficient.", "Spin–orbit coupling, which is left out, narrows the least direct gap by 0.29 eV, and may move the onsets by as much."]}, "run_times": {"this_property": ["HSE06 single point with band energies (12 atoms, 64 k-points, bands at 4 k-points): 12 s on 16 vCPUs (AMD EPYC).", "r²SCAN single point with independent-particle optics, 2 runs (12 atoms, 100 k-points): 5 s (1 k-point for the optics, 28 empty bands) and 2.4 min (46 empty bands) on 4 vCPUs (AMD EPYC 9R45).", "Together these used 13 vCPU-minutes."]}}